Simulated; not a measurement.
{"formula": "Ca8Sn2Bi", "space_group": "C2/m", "property": "orbital make-up of the electronic states", "method": {"name": "r²SCAN, with Löwdin's projections of the states", "program": "our DFT code", "known_error": "In our tests on 61 crystals, our DFT code and VASP agreed within 0.05 eV on a centre and 1 point on a share nine times in ten, but another choice of orbitals often changes a share by 10 to 60% of itself, and typically moves a centre by 0.1 eV, or by 0.3 for an early metal's d and 0.7 for a metal's p."}, "notes": ["Our DFT code projects the states on free atoms' orbitals, made orthogonal by Löwdin's method, and our own script averages over energy, so counts and shares are approximate.", "A shell's centre is the mean energy of the middle 80% of its filled states, over all its element's atoms, and its marks are the means around their 10% and 90% points. Its count includes its share of the bonds, so a formally empty shell has one too.", "Energies are from the Fermi level, and states are counted down to −17 eV. A shell may have gaps between its marks, so its centre is a mean and needn't be a level. Weight in a distant band can pull a mark far out, and the centre too.", "Densities of states are of both spins, and are converged to about 5%, except beside narrow peaks and in dips. Those at the Fermi level are averaged over about 0.1 eV, so beside a steep edge they take in its tail.", "The rest of the states lies in shells that aren't named, such as most elements' outer s, or in no orbital, as between the atoms. Most metals' empty p shells aren't projected on, so their neighbours' counts and shares take in part of that weight.", "The empty d shell of Ca is projected on for the shares, and not for the counts.", "The d shell of Ca is wide enough to take in part of the neighbours' states, so its weight at the Fermi level can be too high.", "These states are calculated without spin–orbit coupling, which would split Bi 6p and Sn 5p."], "caution": "The crystal's structure or ground state is in some doubt; see the notes after the results.", "values": {"filled_shells": {"Sn 5s": {"electrons_per_atom": 1.7, "centre_eV": -7.35, "lower_mark_eV": -7.7, "upper_mark_eV": -5.4}, "Sn 5p": {"electrons_per_atom": 4.5, "centre_eV": -1.9, "lower_mark_eV": -3.1, "upper_mark_eV": -0.9}, "Bi 6s": {"electrons_per_atom": 1.9, "centre_eV": -11.11, "lower_mark_eV": -11.2, "upper_mark_eV": -9.7}, "Bi 6p": {"electrons_per_atom": 4.9, "centre_eV": -2.62, "lower_mark_eV": -3.4, "upper_mark_eV": -1.5}}, "states_at_the_fermi_level_per_eV_per_atom": 0.33, "mean_states_per_eV_per_atom_in_ranges_from_the_fermi_level": {"−1.5 to 0 eV": 0.42, "−0.3 to 0 eV": 0.32, "0 to 0.3 eV": 0.35, "0 to 1.5 eV": 0.89}, "shares_at_the_fermi_level_percent": {"Ca 3d": 73, "Sn 5p": 3, "Bi 6p": 2, "the rest": 22}, "states_at_the_fermi_level_per_eV_per_atom_of_its_element": {"Ca 3d": 0.33, "Sn 5s": 0.007, "Sn 5p": 0.058, "Bi 6s": 0.005, "Bi 6p": 0.067}}, "structure": {"cell": {"a": 20.944, "b": 5.1, "c": 7.362, "beta": 102.99}, "sites": [["Ca", "4i", 0.0958, 0, 0.452], ["Ca", "4i", 0.1629, 0, 0.989], ["Ca", "4i", 0.2767, 0, 0.6725], ["Ca", "4i", 0.4653, 0, 0.2194], ["Sn", "4i", 0.3172, 0, 0.2687], ["Bi", "2a", 0, 0, 0]], "relaxed_in": "r²SCAN", "starting_structure": "a calculated one from the Alexandria database"}, "ground_state": {"method": "r²SCAN", "program": "our DFT code", "energy_above_hull_meV_per_atom": 98, "magnetic_order": "antiferromagnetic"}, "notes_on_the_results": {"notes": ["Within 1.5 eV of the Fermi level the density of states, per eV and atom and averaged over about 0.1 eV, is highest (1.45) at the upper end of that range. Within 1.5 eV of the Fermi level it is lowest (0.055) at −1.05 eV.", "The remaining notes are on the crystal's structure and ground state.", "Only some starts reach its moments, and DFT often gives such a metal moments that the real one lacks, so this one's may not be real."]}, "run_times": {"this_property": ["Our DFT code, r²SCAN single point with density of states, 2 runs (22 atoms, 147 k-points, 845-point k-mesh for the density of states, spin-polarised): 5.8 to 6.5 min each on 16 vCPUs (AMD EPYC).", "Of these, the runs added for the analysis of the shells (methods run: r²SCAN) used 1.7 vCPU-hours.", "Of these, the runs added for the analysis of the Fermi level (methods run: r²SCAN) used 92 vCPU-minutes.", "A calculation may also rest on runs that weren't added for it."]}}